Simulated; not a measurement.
{"formula": "NiCu6Au5", "space_group": "Cmmm", "property": "relaxed structure and formation energy", "method": {"name": "r²SCAN", "program": "our DFT code", "known_error": "On alloys and other crystals with few anions or none in our tests, it missed measured formation enthalpies by 0.05 eV per atom and volumes by 1.5% on average. Its competing phases and elements may have used any of our builds. Put on one zero, their energies agreed within 0.13 meV per atom in nine of ten, but about one magnetic run in fifty ended in another state."}, "notes": ["A learned potential took the relaxation's first steps, and DFT finished it. No distortion of lower symmetry was looked for, except any that an order of spins or orbitals brings, so the crystal may be unstable against one.", "The values with spin–orbit coupling rest on a further run, with no atom moved. All the others leave it out. In our tests on six compounds, our DFT code and VASP differed by 0.01 eV per atom on average in the coupling's effect on the formation energy.", "The hull is built from a list of measured and predicted phases of these elements, in the same method. Most of those were relaxed by a learned potential and then loosely by DFT, which in a few left the potential's cell as it was.", "In our tests the cohesive energies of 22 transition metals missed by 0.4 eV per atom on average, and a compound carries its elements' errors in proportion.", "The states at the Fermi level are averaged over about 0.1 eV.", "A label such as Cu1 counts that element's sites, in the structure's order.", "The formation energy is relative to ferromagnetic fcc Ni, fcc Cu and fcc Au.", "Our list of phases has no other structure of this formula, so none was compared."], "values": {"formation_energy_eV_per_atom": -0.027, "energy_above_hull_meV_per_atom": 22, "cohesive_energy_eV_per_atom": 3.79, "band_gap_eV": 0.0, "states_at_fermi_level_per_eV_per_atom": 0.27, "unenhanced_sommerfeld_coefficient_mJ_per_K2_per_mol_of_atoms": 0.63, "density_g_per_cm3": 14.14, "volume_Å3_per_atom": 13.94, "magnetic_order": "none", "formation_energy_with_spin_orbit_eV_per_atom": -0.042, "band_gap_with_spin_orbit_eV": 0.0, "states_at_fermi_level_with_spin_orbit_per_eV_per_atom": 0.27, "dimensions_of_bonding": 3, "is_polar": false, "nearest_neighbours_Å": {"Cu–Au": 2.58, "Ni–Cu": 2.59}, "neighbours": {"Ni": "8 Cu (4 at 2.59 and 4 at 2.63 Å) and 4 Au at 2.72 Å [cuboctahedron]", "Cu1": "6 Au (2 at 2.58, 2 at 2.71 and 2 at 2.72 Å), 2 Ni at 2.63 Å and 4 Cu at 2.73 Å [cuboctahedron]", "Cu2": "1 Ni at 2.59 Å, 7 Au at 2.63 to 2.75 Å and 4 Cu (2 at 2.73 and 2 at 2.86 Å) [cuboctahedron]", "Au1": "8 Cu (4 at 2.67 and 4 at 2.71 Å) and 4 Au at 2.78 Å [cuboctahedron]", "Au2": "8 Cu (2 at 2.58, 4 at 2.63 and 2 at 2.73 Å), 2 Ni at 2.72 Å and 2 Au at 2.87 Å [cuboctahedron]", "Au3": "8 Cu (4 at 2.71, 2 at 2.72 and 2 at 2.75 Å) and 4 Au (2 at 2.76 and 2 at 2.78 Å) [cuboctahedron]"}, "shortest_distances_of_other_pairs_Å": {"Ni–Ni": 3.91}, "lowest_mixture_of_other_formulas": [{"formula": "CuAu", "space_group": "P4/mmm", "share_of_atoms": 0.75, "formation_energy_eV_per_atom": -0.055, "structure_is_from": "the Materials Project"}, {"formula": "Cu3Au", "space_group": "Pm-3m", "share_of_atoms": 0.167, "formation_energy_eV_per_atom": -0.041, "structure_is_from": "the Materials Project"}, {"formula": "Ni", "share_of_atoms": 0.083}], "energy_above_that_mixture_meV_per_atom": 22}, "structure": {"cell": {"a": 3.914, "b": 11.767, "c": 7.264}, "sites": [["Ni", "2a", 0, 0, 0], ["Cu", "4l", 0, 0.5, 0.2425], ["Cu", "8n", 0, 0.1616, 0.2418], ["Au", "2d", 0, 0, 0.5], ["Au", "4i", 0, 0.3393, 0], ["Au", "4j", 0, 0.3324, 0.5]], "relaxed_in": "r²SCAN", "before_relaxation": {"source": "a calculated one from the Alexandria database", "space_group": "Cmmm", "cell": {"a": 3.97, "b": 11.981, "c": 7.299}, "sites": [["Ni", "2a", 0, 0, 0], ["Cu", "4l", 0, 0.5, 0.2428], ["Cu", "8n", 0, 0.162, 0.2425], ["Au", "2d", 0, 0, 0.5], ["Au", "4i", 0, 0.3391, 0], ["Au", "4j", 0, 0.3325, 0.5]]}}, "notes_on_the_results": {"notes": ["No lower state came from starting with parallel or opposed spins."]}, "run_times": {"relaxation_and_ground_state": ["The learned potential PET-OMat, first guess at the structure, which DFT may not use (12 atoms): 7 s on 4 vCPUs (AMD EPYC).", "Our DFT code, r²SCAN single point, 10 runs (12 atoms): from 8 s (240 k-points, light settings) to 21 s (225 k-points, spin-polarised, light settings) on 4 vCPUs (AMD EPYC), summing to 2.1 min.", "Our DFT code, r²SCAN single point, 4 runs (24 atoms, spin-polarised, light settings): from 28 s (120 k-points) to 46 s (150 k-points) on 16 vCPUs (Intel Xeon), summing to 2.3 min.", "Our DFT code, r²SCAN relaxation, 2 runs (12 atoms, 5 steps): 14 s (240 k-points) and 24 s (540 k-points) on 16 vCPUs (Intel Xeon).", "Our DFT code, r²SCAN single point with band energies (12 atoms, 300 k-points, bands at 204 k-points): 32 s on 16 vCPUs (Intel Xeon).", "Our DFT code, r²SCAN single point with density of states (12 atoms, 108 k-points, 864-point k-mesh for the density of states): 12 s on 16 vCPUs (Intel Xeon).", "Our DFT code, r²SCAN+SOC single point with density of states (12 atoms, 108 k-points, 864-point k-mesh for the density of states): 40 s on 16 vCPUs (Intel Xeon).", "Together these used 78 vCPU-minutes."]}}